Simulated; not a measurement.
{"step": "Pt(cod)* + O* → Pt(cyclo[CH2CH2CHCHCH2CHCHCH])* + OH*", "abbreviations": {"cod": "1,5-cyclooctadiene, C8H12"}, "face": "Pt(111)", "about": "Part of a network of reactions for the thermal atomic layer deposition of Pt on itself. The slab was cut from the crystal at rev-vdW-DF2's lattice (a = 3.954 Å), and is 6.8 Å thick, with its lowest 50% of atoms held. In rev-vdW-DF2's tests of this slab with Cl, CO and an adatom, a finer k-mesh than the energies' moved an energy of adsorption by up to 0.02 eV (1.5%), a wider cell (where the site was the same) by 0.03 eV (1.7%), and more held layers by 0.04 eV (2.7%), where the percentages are of those energies' mean size.", "method": "Plane-wave PAW DFT in our DFT code. rev-vdW-DF2 made the structures and vibrations, from starts that learned potentials proposed, and r²SCAN+rVV10, optB88-vdW and RPBE are single points on those structures. optB88-vdW is close kin to rev-vdW-DF2, so their agreement shows little, and RPBE has no dispersion, so it binds large fragments too weakly. A star marks what is adsorbed. Each fragment is alone in its cell on a clean face, where a film that grows is crowded and rough. Energies are electronic, with no zero-point energy unless they say so. The slab is Pt100, with its lowest 50 atoms held, in a cell of 1.69 nm² by 25 Å, with a dipole correction. Its k-mesh is 2×2 shifted for structures and 2×2 shifted for energies, which are extrapolated from a Gaussian smearing of 0.2 eV. Each energy had a search for lower electronic states. rev-vdW-DF2's also tested for a magnet, and the other methods have spin only where it found one. Wavenumbers are with the slab held still, so by the reduced mass the stretch of a bond to one of its atoms is too low, by up to about half where that atom is much the lighter. Reactants and products are each at their lowest found, and apart, from runs that aren't among those timed here. Atoms count as bonded within 1.22 times the sum of their covalent radii plus 0.1 Å, and hollows of different stacking aren't told apart.", "search": "The learned potential PET-MAD began 18 scans and 40 guesses with the bonds half made, and refined the lowest, which it also tried at 24 other places. Another learned potential climbed from 32 copies of the lowest tops. DFT tried 3 of the lowest paths, and a lower one may exist. Moves between sites and conformers are taken to be faster than the step. One calculator jumped between all these structures, which is the likely cause of any warning on its trajectory's energy.", "known_errors": ["Against 15 barriers of small molecules on Ru, Rh, Ir and NiAl, derived from measurements (three are those of functionals that match molecular beams, one of them RPBE), the mean absolute error was 0.41 eV (46% of the mean size) in rev-vdW-DF2, 0.50 (55%) in r²SCAN+rVV10, 0.35 (39%) in optB88-vdW and 0.16 (18%) in RPBE. On average rev-vdW-DF2 put the 7 from the gas 0.56 eV (77%) too low, the 5 splittings on the surface 0.29 eV (31%) too low and the 3 recombinations 0.28 eV (22%) too high. In rev-vdW-DF2, 29 differences between them of over 0.2 eV (0.87 on average) were 58% off, and 86% had the right sign. So rev-vdW-DF2 missed our pass mark (0.2 eV and 25%, with differences under 50% off and 85% right in sign). RPBE met it. Trends between faces are barely tested. No measured case had a halogen, a precursor or a large ligand, or was on Mo or a silicide.", "In all 26 whole reactions that were checked against tabulated enthalpies (of metal halides, carbonyls and RuO₄), all four methods put the way from the gaseous precursor to the film too far uphill, by a mean 1.6 to 1.9 eV a molecule (47% to 57% of the mean size). Their spread doesn't show this error, and how it's shared among the steps is unknown.", "A random 162 steps were searched again on PET-MAD alone, about three times as hard and from another seed. In rev-vdW-DF2 its top was over 0.1 eV lower (about 14% of a typical barrier) in 24, and that much higher in 11. Only 10 of the lower ones were converged saddles that lead to the products, and those were at most 0.5 eV lower.", "As a test of the program alone, VASP made r²SCAN+rVV10 single points on the same structures for 1099 steps of smaller fragments without spin. Its barriers differed from our DFT code's by a mean 0.004 eV (0.6% of their mean size), and by at most 0.03."], "outcome": "The top is a saddle that was converged on DFT's forces, with a negative curvature along its mode. DFT relaxations from its two sides gave the structures before and after it. Those could stop at 0.05 eV/Å, so either may be a shelf and no true minimum.", "top_above_the_reactants_eV": {"rev-vdW-DF2": 1.3, "r²SCAN+rVV10": 1.39, "optB88-vdW": 1.32, "RPBE": 1.47, "range": "0.17 eV, 12% of their mean size (0.09 eV without RPBE)"}, "reaction_energy_eV": {"rev-vdW-DF2": 0.3, "r²SCAN+rVV10": 0.22, "optB88-vdW": 0.37, "RPBE": 0.76, "range": "0.54 eV, 131% of their mean size (0.15 eV without RPBE)", "signs": "agree"}, "rates": {"about": "By transition-state theory, at kT/h over the highest in free energy of the top and the two sides, with no tunnelling, diffusion or count of equivalent paths. Where two fragments meet, a constant is per site, and is to be multiplied by both coverages. The adsorbate's atoms vibrate harmonically on a rigid slab, with imaginary modes and those under 50 cm⁻¹ raised to that, which understates the entropy of what is loosely bound.", "°C": [200, 300, 400], "forward": {"rev-vdW-DF2_zero_point_change_to_the_top_eV": -0.19, "rev-vdW-DF2_prefactor_over_the_top_at_300_°C_per_s": "8.0e+12", "log10_rate_constant_per_s": {"rev-vdW-DF2": [1.0, 3.2, 4.7], "r²SCAN+rVV10": [0.1, 2.4, 4.0], "optB88-vdW": [0.8, 3.0, 4.5], "RPBE": [-0.8, 1.6, 3.4], "range": [1.8, 1.6, 1.3], "range_without_RPBE": [0.9, 0.8, 0.7]}}, "backward": {"rev-vdW-DF2_zero_point_change_to_the_top_eV": -0.13, "rev-vdW-DF2_prefactor_over_the_top_at_300_°C_per_s": "5.0e+13", "log10_rate_constant_per_s": {"rev-vdW-DF2": [4.5, 6.2, 7.3], "r²SCAN+rVV10": [2.6, 4.6, 6.0], "optB88-vdW": [5.0, 6.5, 7.7], "RPBE": [7.5, 8.7, 9.5], "range": [4.9, 4.1, 3.5], "range_without_RPBE": [2.4, 1.9, 1.7]}}}, "in_rev-vdW-DF2": {"apart": {"Pt(cod)*": "Pt to 3 Pt", "O*": "O to 3 Pt", "Pt(cyclo[CH2CH2CHCHCH2CHCHCH])*": "Pt to 3 Pt; C to 1 Pt (×2)", "OH*": "O to 2 Pt"}, "along_the_path": {"before": {"eV_against_the_top_on_the_structures_mesh": -1.32, "parting_C16–H17_Å": 1.1, "forming_H17–O22_Å": 3.53, "bonded": "Pt to 3 Pt; O to 3 Pt"}, "top": {"eV_against_the_top_on_the_structures_mesh": 0.0, "parting_C16–H17_Å": 1.51, "forming_H17–O22_Å": 1.13, "bonded": "Pt to 3 Pt; O to 3 Pt"}, "after": {"eV_against_the_top_on_the_structures_mesh": -0.5, "parting_C16–H17_Å": 3.13, "forming_H17–O22_Å": 0.98, "bonded": "Pt to 3 Pt; O to 2 Pt"}}, "at_the_top": {"bonds_to_the_slab_Å": {"Pt1–Pt(s)": [2.6, 2.61, 2.76], "O22–Pt(s)": [2.12, 2.16, 2.21]}, "own_bonds_Å": {"Pt1–C2": 2.2, "Pt1–C4": 2.17, "C2–C4": 1.41, "C4–C6": 1.51, "C6–C9": 1.54, "Pt1–C12": 2.13, "C9–C12": 1.53, "Pt1–C14": 2.44, "C12–C14": 1.44, "C14–C16": 1.41, "C2–C19": 1.52, "C16–C19": 1.52}, "bader_charge_e": -0.07, "bader_charges_e": {"Pt1": 0.2, "C2": -0.07, "C4": -0.05, "C6": 0.06, "C9": 0.05, "C12": -0.06, "C14": -0.04, "C16": -0.13, "C19": 0.05, "O22": -0.88}, "work_function_eV": {"clean": 5.94, "with_it": 4.74}, "d_band_centre_of_the_bonded_atoms_when_clean_eV": -2.17, "largest_move_of_a_slab_atom_Å": 0.15, "wavenumbers_cm-1": "895i 47 48 64 78 91 116 170 185 240 247 282 296 303 341 391 408 453 496 529 575 679 710 765 788 826 833 855 887 913 955 969 974 983 1010 1035 1078 1097 1139 1168 1175 1182 1221 1236 1269 1286 1319 1333 1358 1371 1419 1425 1456 1463 1477 2911 2918 2963 2969 2969 2970 2987 2998 3017 3020 3029", "structure_Å": "Pt1 0.00 0.00 2.07; C2 -1.40 1.05 3.40; H3 -2.19 1.40 2.73; C4 -1.40 -0.33 3.69; H5 -2.22 -0.92 3.26; C6 -0.66 -0.98 4.83; H7 -1.24 -0.90 5.77; H8 -0.59 -2.06 4.61; C9 0.76 -0.41 5.01; H10 1.40 -1.16 5.47; H11 0.75 0.45 5.70; C12 1.39 0.02 3.69; H13 2.23 -0.60 3.36; C14 1.53 1.41 3.33; H15 2.44 1.68 2.78; C16 0.66 2.47 3.68; H17 0.35 3.06 2.32; H18 1.12 3.44 3.92; C19 -0.72 2.16 4.21; H20 -0.70 1.88 5.28; H21 -1.34 3.06 4.14; O22 0.10 3.45 1.29; Pt(s) -1.46 -0.64 0.02; Pt(s) 0.03 1.76 -0.05; Pt(s) 1.51 -0.64 0.04; Pt(s) -1.49 4.33 0.02; Pt(s) 1.56 4.33 0.02"}}, "notes": ["Whatever has over nine atoms other than H is in a wider cell than the rest. Each energy is taken against its own cell's clean slab."], "run_times": ["a search for a fragment's poses with the learned potential PET-MAD (121 atoms): 865 s on 16 vCPUs (AMD EPYC).", "a search for a step's saddles with the learned potential PET-MAD (122 atoms): 2,113 s on 16 vCPUs (Intel Xeon).", "rev-vdW-DF2 search for a saddle and its ends in our DFT code, with the learned potential PET-MAD choosing the steps (122 atoms): 3,552 s on 16 vCPUs (Intel Xeon).", "rev-vdW-DF2 relaxation of a slab in our DFT code (100 atoms): 124 s on 16 vCPUs (Intel Xeon).", "rev-vdW-DF2 single point on a slab in our DFT code, with a search for lower electronic states, 3 runs (100 to 122 atoms): 39 to 808 s each on 16 vCPUs (AMD EPYC).", "r²SCAN+rVV10 single point on a slab in our DFT code, with a search for lower electronic states, 2 runs (100 to 122 atoms): 258 to 398 s each on 16 vCPUs (AMD EPYC, Intel Xeon).", "optB88-vdW single point on a slab in our DFT code, with a search for lower electronic states, 2 runs (100 to 122 atoms): 83 to 93 s each on 16 vCPUs (AMD EPYC).", "RPBE single point on a slab in our DFT code, with a search for lower electronic states, 2 runs (100 to 122 atoms): 174 to 289 s each on 16 vCPUs (Intel Xeon).", "searches for saddles and their ends with a learned potential, and not DFT (122 atoms): 15 s on one shared H100.", "rev-vdW-DF2 force constants of an adsorbate by finite differences in our DFT code, 4 runs (122 atoms): 1,022 to 2,773 s each on 16 vCPUs (AMD EPYC, Intel Xeon)."]}